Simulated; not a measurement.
{"formula": "Sr2GdRuO6", "space_group": "I4/m", "property": "band gap", "method": {"name": "HSE06, without phonons or spin–orbit coupling", "program": "dft", "known_error": "In our one test on a magnet of a 4d or 5d metal HSE06's gap was about 2 eV wider than the measured one, and in 44 magnetic insulators of 3d metals it missed by 0.7 eV on average."}, "notes": ["Whether the gap is direct is judged in the zone of the magnetic cell, which is twice as large as the crystal's primitive cell and folds its bands.", "HSE06 with spin–orbit coupling isn't set up here for magnets.", "The remaining notes are on the crystal's structure and ground state.", "A real form can lie above another if it is made at high pressure or temperature. DFT can also misrank two forms, as r²SCAN puts rutile above anatase, and hcp Co above bcc.", "r²SCAN can choose the wrong magnetic order, or give one to a crystal that really has none."], "caution": "The crystal's structure or ground state is in some doubt; see the notes after the results.", "values": {"band_gap_eV": 2.34, "gap_type": "indirect", "least_direct_gap_eV": 2.59, "band_gap_with_spin_orbit_eV": null}, "structure": {"cell": {"a": 5.773, "c": 8.365}, "sites": [["Sr", "4d", 0, 0.5, 0.25], ["Gd", "2a", 0, 0, 0], ["Ru", "2b", 0, 0, 0.5], ["O", "4e", 0, 0, 0.2665], ["O", "8h", 0.2095, 0.3278, 0]], "relaxed_in": "r²SCAN", "starting_structure": "a calculated one from the Materials Project"}, "ground_state": {"method": "r²SCAN", "program": "dft", "energy_above_hull_meV_per_atom": 12, "band_gap_eV": 1.04, "magnetic_order": "antiferromagnetic"}, "notes_on_the_results": {"notes": ["The remaining notes are on the crystal's structure and ground state.", "The crystal lies 12 meV per atom above another structure of this formula, one from the Materials Project in space group P2_1/c.", "The ground state leaves out spin–orbit coupling, which is strong on Ru, and can change or remove the moments, and with them the order and any gap."]}, "run_times": {"this_property": ["HSE06 single point with band energies (20 atoms, 32 k-points, bands at 1 k-point, spin-polarised): 31 s on 16 vCPUs (AMD EPYC)."]}}